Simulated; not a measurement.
{"formula": "GaAlAs2", "space_group": "I-42d", "property": "point defect", "of": {"defect": "As vacancy"}, "method": {"name": "DD-RSH-CAM supercell at one k-point, with the atoms held where r²SCAN left them after a search in PBEsol, and corrected for its size", "program": "VASP 6.6.1, with our DFT code for the band gap and the permittivities, and pydefect 0.10.1 for the correction", "known_error": "Seven anion vacancies' levels were 0.2 eV from measured ones on average."}, "notes": ["Only the nearest neighbours are listed, so longer bonds may be left out.", "The remaining notes are on the crystal's structure and ground state.", "The gap in r²SCAN is typically 20 to 30% too narrow, by our tests."], "caution": "Some of these results are doubtful; see the notes after them.", "values": {"host_band_gap_eV": 2.13, "stable_charges": [3, 1, -1, -3], "further_charges_may_be_stable": true, "transition_levels": [{"charges": "+3/+1", "above_valence_band_eV": 0.29, "below_conduction_band_eV": 1.85}, {"charges": "+1/-1", "above_valence_band_eV": 1.14, "below_conduction_band_eV": 1.0}, {"charges": "-1/-3", "above_valence_band_eV": 1.95, "below_conduction_band_eV": 0.19}]}, "structure": {"cell": {"a": 5.672, "c": 11.349}, "sites": [["Ga", "4a", 0, 0, 0], ["Al", "4b", 0, 0, 0.5], ["As", "8d", 0.2501, 0.25, 0.125]], "relaxed_in": "r²SCAN", "starting_structure": "a calculated one from the Alexandria database"}, "ground_state": {"method": "r²SCAN", "program": "our DFT code", "energy_above_hull_meV_per_atom": 4, "magnetic_order": "none"}, "notes_on_the_results": {"notes": ["Charges from +3 to −3 were calculated, in a supercell of 48 atoms whose images lie 10.6 Å apart. There, at one mean-value k-point, away from Γ, VASP relaxed 20 defect structures with PBEsol, and then, with r²SCAN, the best at each charge that the defect held. A relaxation stops, often at its first step in the second functional, once it is predicted to gain under 4 meV more in the first or 8 meV in the second, and that gain is counted. One that runs out of steps may have up to 50 meV left. The size correction (after Kumagai and Oba) uses a static permittivity of 11.7.", "VASP then ran DD-RSH-CAM on seven of the defect's structures and on the perfect cell, with the atoms held. Those are the states that were stable in r²SCAN or might become so, and the hybrid hasn't tested any other charge. The valence-band top is the perfect cell's highest level, moved by r²SCAN's step from its k-point to the true top, and the gap of 2.1 eV is DD-RSH-CAM's by our DFT code. DD-RSH-CAM's share of exact exchange falls from 100% at short range to 10% at long range, which is the inverse of the crystal's electronic permittivity, and is half way between at 0.4 Å.", "As the Fermi level rises through the gap, the defect's charge goes from +3 to +1, then −1, then −3. (+3/+1) lies 0.29 eV above the valence-band top and 1.85 eV below the conduction-band bottom. It takes more than one electron at once, but there the charge +2 lies 0.08 eV higher, so near that a negative U isn't shown. (+1/−1) lies 1.14 eV above the valence-band top and 1.00 eV below the conduction-band bottom. It takes more than one electron at once (negative U), and there the charge 0 lies 0.11 eV higher. (−1/−3) lies 1.95 eV above the valence-band top and 0.19 eV below the conduction-band bottom. It takes more than one electron at once, but there the charge −2 lies 0.10 eV higher, so near that a negative U isn't shown.", "Counting from the valence-band top, the study from r²SCAN's energies, in HSE06's gap of 2.1 eV, has (+3/+1) at 0.13 eV; (+1/−1) at 0.97 eV; (−1/−3) at 1.74 eV. That puts (+3/+1) 1.95 eV, (+1/−1) 1.11 eV and (−1/−3) 0.34 eV below HSE06's conduction-band bottom.", "At a charge of +3, its 2 nearest Ga (at first 2.46 Å away) move about 0.55 Å outwards, and its 2 nearest Al (at first 2.46 Å away) move about 0.55 Å outwards. At a charge of +1, its 2 nearest Ga (at first 2.46 Å away) move by up to 0.4 Å outwards, and its 2 nearest Al (at first 2.46 Å away) move about 0.25 Å inwards. At a charge of −1, its 2 nearest Ga (at first 2.46 Å away) move about 0.4 Å inwards, and its 2 nearest Al (at first 2.46 Å away) move about 0.3 Å inwards. At a charge of −3, one Al atom nearby moves 1.3 Å towards the site, and then has 2 Ga at 2.63 to 2.70 Å, 1 Al at 2.67 Å and 3 As at 2.85 to 2.94 Å.", "That near the valence-band top, and at so high a charge, (+3/+1) may not lie in the gap at all, given the error of the correction for the cell's size. That near the conduction-band bottom, and at so high a charge, (−1/−3) may not lie in the gap at all, given the error of the correction for the cell's size.", "Another form of this crystal is 1 meV per atom lower, so this one may be unstable to a distortion that this supercell can't hold."]}, "run_times": {"this_property": ["Our DFT code, r²SCAN DFPT permittivity and Born charges with their ground state (8 atoms, 75 k-points, 7×7×7 k-mesh for the density and further k-points of its own for the field's response): 2.0 min on 4 vCPUs (AMD EPYC).", "Our DFT code, RPA@r²SCAN dielectric matrix at one q-point with its ground state (8 atoms, 4 k-points, 762 empty bands, 150 eV screening cutoff): 14 s on 16 vCPUs (AMD EPYC).", "Our DFT code, DD-RSH-CAM single point (8 atoms, 75 k-points): 30 s on 16 vCPUs (AMD EPYC).", "Our DFT code, DD-RSH-CAM's screened stand-in single point with band energies (8 atoms, 75 k-points, bands at 3 k-points): 57 s on 16 vCPUs (AMD EPYC).", "Our DFT code, r²SCAN single point (8 atoms, 75 k-points): 6 s on 4 vCPUs (AMD EPYC).", "Our DFT code, HSE06 single point with band energies (8 atoms, 75 k-points, bands at 3 k-points): 44 s on 16 vCPUs (AMD EPYC).", "Our DFT code, r²SCAN single point with band energies (8 atoms, 5×5×5 k-mesh, bands at 4 k-points): 7 s on 4 vCPUs (AMD EPYC).", "Our DFT code, r²SCAN DFPT Γ-point phonons, permittivity and Born charges with their ground state (8 atoms, 75 k-points, 7×7×7 k-mesh for the density and further k-points of its own for the field's response): 45 s on 16 vCPUs (AMD EPYC).", "pydefect, finite-size charge corrections, 29 runs: 2 to 3 s each on 4 vCPUs (AMD EPYC), summing to 68 s.", "Its runs, timed or not, include those on the perfect crystal, and the semilocal search for the defect's structures."]}}